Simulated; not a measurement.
{"formula": "Bi2(SO4)(TeO3)2", "space_group": "C2/c", "property": "Seebeck coefficient against doping and temperature", "of": {"carriers": "holes"}, "method": {"name": "Boltzmann equation at a constant relaxation time, on HSE06's bands with spin–orbit coupling, as our own script fitted them to its levels and r²SCAN's", "program": "The DFT code and BoltzTraP2 26.3.1", "known_error": "In our only tests with gaps over 1 eV in r²SCAN, on three oxides and TiCoSb, whose gaps reach 2.2 eV, it fell short of all 14 measured coefficients, typically by a third."}, "notes": ["BoltzTraP2 interpolated the bands from 111 k-points that symmetry leaves distinct, and misses further points near the edges by about 3 meV.", "Each mass is that of one parabolic band with as many holes and the same conductivity or Seebeck coefficient.", "The values without an axis are for grains of all orientations side by side. In so low a symmetry the axes are the conductivity's principal ones, which are found anew at each doping and temperature.", "While one sign of carrier conducts, the coefficient depends on how the relaxation time changes with energy, and not on its length. The second set of values has scattering in proportion to the density of states, which in doped crystals missed measurements by more, nearly always falling short, and sometimes had the wrong sign.", "Doping only moves the Fermi level in the static crystal's bands, which is crude at 10²¹ per cm³. Phonon drag and polarons are left out, and whether the crystal can be so doped or so heated isn't calculated.", "The remaining notes are on the crystal's structure and ground state.", "With spin–orbit coupling a gap in r²SCAN is usually too narrow, so it needn't be nearer the real one than the gap without."], "caution": "Some of these results are doubtful; see the notes after them.", "structure": {"cell": {"a": 15.829, "b": 7.563, "c": 8.117, "beta": 112.79}, "sites": [["Bi", "8f", 0.1814, 0.1479, 0.1436], ["Te", "8f", 0.1139, 0.4263, 0.4647], ["S", "4e", 0, 0.8979, 0.25], ["O", "8f", 0.0128, 0.214, 0.9083], ["O", "8f", 0.0833, 0.0093, 0.2988], ["O", "8f", 0.1244, 0.3703, 0.2461], ["O", "8f", 0.1957, 0.2665, 0.6218], ["O", "8f", 0.2013, 0.3879, 0.0056]], "relaxed_in": "r²SCAN", "starting_structure": "a calculated one from the Materials Cloud three-dimensional crystals database, as copied in the data set Massive Atomic Diversity"}, "values": {"net_doping_per_cm3": [1e+18, 1e+19, 1e+20, 1e+21], "seebeck_coefficient_microvolt_per_K": {"300 K": [736, 537, 342, 164], "600 K": [815, 617, 418, 223], "900 K": [852, 654, 456, 258]}, "seebeck_coefficient_with_scattering_by_density_of_states_microvolt_per_K": {"300 K": [624, 426, 235, 87], "600 K": [764, 566, 369, 189], "900 K": [833, 635, 437, 248]}, "seebeck_coefficient_by_axis_microvolt_per_K": {"best conducting": {"300 K": [722, 524, 328, 145], "600 K": [793, 594, 396, 199], "900 K": [832, 634, 436, 239]}, "second": {"300 K": [756, 558, 362, 186], "600 K": [834, 636, 438, 241], "900 K": [867, 668, 470, 272]}, "third": {"300 K": [756, 558, 365, 195], "600 K": [846, 648, 450, 254], "900 K": [874, 676, 477, 278]}}, "conductivity_over_relaxation_time_1e18_per_ohm_m_s": {"300 K": [0.0047, 0.046, 0.45, 3.7], "600 K": [0.0029, 0.029, 0.28, 2.6], "900 K": [0.0023, 0.023, 0.23, 2.2]}, "conductivity_over_relaxation_time_by_axis_1e18_per_ohm_m_s": {"best conducting": {"300 K": [0.0084, 0.084, 0.81, 6.4], "600 K": [0.0044, 0.044, 0.44, 3.9], "900 K": [0.0032, 0.032, 0.32, 2.9]}, "second": {"300 K": [0.0036, 0.036, 0.35, 3.0], "600 K": [0.0026, 0.026, 0.26, 2.5], "900 K": [0.0022, 0.022, 0.22, 2.2]}, "third": {"300 K": [0.002, 0.02, 0.2, 1.7], "600 K": [0.0016, 0.016, 0.16, 1.5], "900 K": [0.0014, 0.014, 0.14, 1.4]}}, "fermi_level_below_the_valence_band_top_eV": {"300 K": [-0.15, -0.1, -0.03, 0.03], "600 K": [-0.38, -0.26, -0.14, -0.02], "900 K": [-0.62, -0.44, -0.26, -0.08]}, "conductivity_mass_in_electron_masses": {"300 K": [6.0, 6.1, 6.2, 7.6], "600 K": [9.8, 9.8, 9.9, 11], "900 K": [12, 12, 12, 13]}, "seebeck_mass_in_electron_masses": {"300 K": [6.5, 6.5, 6.6, 7.0], "600 K": [6.0, 6.0, 6.0, 5.8], "900 K": [5.4, 5.4, 5.3, 5.2]}, "highest_power_factor_over_relaxation_time_1e10_W_per_m_K2_s": {"300 K": 10, "600 K": 13, "900 K": 14}, "doping_at_that_power_factor_per_cm3": {"300 K": 9e+20, "600 K": 1e+21, "900 K": 1e+21}, "seebeck_coefficient_at_that_power_factor_microvolt_per_K": {"300 K": 170, "600 K": 223, "900 K": 258}, "gap_of_these_bands_eV": 4.53}, "ground_state": {"method": "r²SCAN", "program": "dft", "energy_above_hull_meV_per_atom": 0, "magnetic_order": "none"}, "notes_on_the_results": {"notes": ["The holes are so heavy that they may hop rather than move in bands, which the calculation assumes.", "The bands are r²SCAN's, corrected by a fit to HSE06's own levels at 48 k-points. Near the edges the fit misses a point that is left out of it by about 10 meV, on average.", "The bands have a gap of 4.53 eV, against a gap of 3.67 eV in r²SCAN with spin–orbit coupling.", "Within 0.3 eV of their top, the valence bands have maxima at Γ (one valley), at a point near k = (0.23, 0, 0.44) (2 valleys, 0.01 eV lower), at the zone-boundary point k = (0.5, 0.5, 0) (one valley, 0.11 eV lower), at a point near k = (0, 0.13, 0) (2 valleys, 0.19 eV lower) and further off at other points. Here k is in the reciprocal axes of the conventional cell. Near the valence band's top the fit misses one of HSE06's own levels by 32 meV, so a valley there may be only the fit's, and the holes' masses and coefficients may be well off. Valleys with a barrier of under 15 meV between them count as one.", "The highest power factor is sought among the dopings of 10¹⁷ to 10²¹ per cm³ that give the coefficient the carriers' own sign, and leave the Fermi level within 0.5 eV of the gap. At 600 and 900 K it is still rising at one of those limits.", "The remaining notes are on the crystal's structure and ground state.", "Without spin–orbit coupling, a wide gap in r²SCAN of an oxide of Bi is typically within about 10% of the measured edge of absorption."]}, "run_times": {"this_property": ["r²SCAN+SOC single point with band energies, 7 runs (30 atoms, 3×3×3 k-mesh): from 21 s (bands at 6 k-points) to 1.7 min (bands at 55 k-points) on 16 vCPUs (AMD EPYC), summing to 5.2 min.", "Gaussian-process model of a hybrid's correction to the bands, 4 runs: 1 to 3 s each on 4 vCPUs (Intel Xeon), summing to 7 s.", "HSE06+SOC single point with band energies, 7 runs (30 atoms, 12 k-points, bands at 6 k-points, light settings): 92 s to 2.1 min each on 32 vCPUs, summing to 12 min.", "BoltzTraP2, band interpolation and Boltzmann transport (30 atoms, 20 bands, 111 irreducible k-points): 6 s on 4 vCPUs (Intel Xeon).", "BoltzTraP2, band interpolation and search for valleys (30 atoms, 20 bands, 111 irreducible k-points): 2 s on 4 vCPUs (Intel Xeon).", "Together these used 7.8 vCPU-hours."]}}